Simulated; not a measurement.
{"formula": "Zr3Ga7", "space_group": "C2/m", "property": "Bader charges", "method": {"name": "r²SCAN, with Bader's analysis of the density", "program": "our DFT code", "known_error": "In our tests on over 100 crystals, our DFT code's and VASP's mean charges of an element differed by 0.01 e in the median, and by about 0.3 e at most, in perchlorates, where our DFT code's match a calculation with all the electrons."}, "notes": ["Sites are numbered by element in the order of the structure's list, and are given only where an element's atoms differ by 0.05 e or more.", "A Bader charge is not an oxidation state: in a salt it's usually smaller, and in an alloy it also counts how the atoms share the space.", "Our own script averages the atoms' charges, and gives any maximum of the density on a bond between two like atoms of a non-metal or metalloid to those atoms.", "Electrons between the atoms, as in an electride, count as an atom's unless the density has a maximum there."], "structure": {"cell": {"a": 15.347, "b": 3.99, "c": 5.79, "beta": 99.65}, "sites": [["Zr", "2a", 0, 0, 0], ["Zr", "4i", 0.1832, 0, 0.5947], ["Ga", "2c", 0, 0, 0.5], ["Ga", "4i", 0.2102, 0, 0.1043], ["Ga", "4i", 0.3923, 0, 0.7191], ["Ga", "4i", 0.4073, 0, 0.208]], "relaxed_in": "r²SCAN", "starting_structure": "a calculated one from the Alexandria database"}, "values": {"mean_charges_e": {"Zr": 1.23, "Ga": -0.53}, "charges_of_unlike_sites_e": {"Zr1": 1.31, "Zr2": 1.19, "Ga1": -0.49, "Ga2": -0.54, "Ga3": -0.56, "Ga4": -0.49}, "mean_basin_volumes_Å3": {"Zr": 15.3, "Ga": 18.4}}, "ground_state": {"method": "r²SCAN", "program": "our DFT code", "energy_above_hull_meV_per_atom": 35, "magnetic_order": "none"}, "run_times": {"this_property": ["Our DFT code, r²SCAN single point with Bader charges (10 atoms, 588 k-points): 18 s on 16 vCPUs (AMD EPYC)."]}}